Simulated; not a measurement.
{"formula": "Hf4N3", "space_group": "R3m", "property": "magnetic ground state among collinear orders", "method": {"name": "r²SCAN", "program": "dft", "known_error": "On metals with no moment on V to Ni or in an f shell in our tests, it told rightly whether a magnet has a net moment or is an antiferromagnet in 4 of 7, gave moments to 7 of 18 that have no magnetic order, and made weak magnets' moments several times too large. Its competing phases and elements may have used any of our builds. Put on one zero, their energies agreed within 0.13 meV per atom in nine of ten, but about one magnetic run in fifty ended in another state."}, "notes": ["The moments are spins alone, and a site's is that within a sphere whose radius is about 0.4 of its atom's shortest bond.", "A label such as Hf1 counts that element's sites, in the structure's order.", "The values with spin–orbit coupling rest on a further run, with no atom moved and the spins started along c. All the others leave it out."], "caution": "Some of these results are doubtful; see the notes after them.", "values": {"magnetic_order": "ferromagnetic", "kind_of_order_is_decided_in_this_method": true, "net_moment_μB_per_formula_unit": 0.68, "magnetisation_T": 0.086, "site_moments_μB": {"Hf1": 0.1, "Hf2": 0.06, "Hf3": 0.03}, "spin_polarisation_at_fermi_level_percent": -69, "with_spin_orbit": {"net_spin_moment_μB_per_formula_unit": 0.66}, "without_it_on_the_same_k_points": {"net_spin_moment_μB_per_formula_unit": 0.67}, "list_of_orders": [{"order": "parallel spins", "energy_meV_per_magnetic_atom": 0}, {"order": "no moments", "energy_meV_per_magnetic_atom": 11.5}]}, "structure": {"cell": {"a": 3.183, "c": 31.679}, "sites": [["Hf", "3a", 0, 0, 0], ["Hf", "3a", 0, 0, 0.165], ["Hf", "3a", 0, 0, 0.4155], ["Hf", "3a", 0, 0, 0.5843], ["N", "3a", 0, 0, 0.2896], ["N", "3a", 0, 0, 0.7887], ["N", "3a", 0, 0, 0.8764]], "relaxed_in": "r²SCAN", "starting_structure": "a calculated one from the Materials Project"}, "ground_state": {"method": "r²SCAN", "program": "dft", "energy_above_hull_meV_per_atom": 53}, "notes_on_the_results": {"notes": ["By their coarse meshes of k-points, the list's energies can be several meV off.", "The polarisation is averaged over about 0.1 eV, and is negative since it favours the minority spin.", "DFT often gives a metal weak moments that the real one lacks, so this one's may not be real.", "This is the lowest state found from seven collinear starts. The list's distances and energies, per magnetic atom, are from rougher runs with fewer k-points, on the structure relaxed from parallel spins. With the two compared states relaxed and with the full k-points, the best other state lies 12.2 meV per magnetic atom higher. Most of the moment lies outside the spheres of the atoms that count as magnetic, so these energies aren't couplings between those atoms' spins. The atoms that count as magnetic here are half of the Hf."]}}